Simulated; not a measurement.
{"formula": "Mg2Ag", "space_group": "P-62m", "property": "electric field gradients and quadrupole couplings", "method": {"name": "r²SCAN", "program": "dft", "known_error": "In our tests on 74 crystals, 83 quadrupole couplings of various elements lay typically 10% from the measured ones, and within 25% four times in five, though small ones can be far off."}, "notes": ["The gradients are for atoms at rest. Vzz is the tensor's principal value of largest size. A coupling is the size of eQVzz/h, for the isotope's tabulated quadrupole moment Q (Stone, IAEA, INDC(NDS)-0833, 2021). A site's number counts its element's sites in the structure's order."], "caution": "Some of these results are doubtful; see the notes after them.", "values": {"sites": {"Mg1": {"Vzz_1e21_V_per_m2": 0.27, "asymmetry": 0.53, "Vzz_axis": "at right angles to c (towards a neighbouring Ag)", "isotope": "25Mg", "quadrupole_coupling_size_MHz": 1.31, "highest_NQR_line_MHz": 0.375}, "Mg2": {"Vzz_1e21_V_per_m2": -0.5, "asymmetry": 0.01, "Vzz_axis": "at right angles to c", "isotope": "25Mg", "quadrupole_coupling_size_MHz": 2.39, "highest_NQR_line_MHz": 0.718}, "Ag1": {"Vzz_1e21_V_per_m2": 2.83, "asymmetry": 0.0}, "Ag2": {"Vzz_1e21_V_per_m2": null}}}, "structure": {"cell": {"a": 8.029, "c": 3.148}, "sites": [["Mg", "3f", 0.3772, 0, 0], ["Mg", "3g", 0.7125, 0, 0.5], ["Ag", "1a", 0, 0, 0], ["Ag", "2d", "1/3", "2/3", 0.5]], "relaxed_in": "r²SCAN", "starting_structure": "a calculated one from the Alexandria database"}, "ground_state": {"method": "r²SCAN", "program": "dft", "energy_above_hull_meV_per_atom": 19, "magnetic_order": "none"}, "notes_on_the_results": {"notes": ["In 10²¹ V/m², Vzz comes out as +1.16 (asymmetry 0.00) at Ag2. That isn't given as a value, since it changes much with the k-points.", "At Mg1, a coarser mesh of k-points changes the gradient by 12%.", "At Mg2, a coarser mesh of k-points changes the gradient by 11%.", "At Ag1, a coarser mesh of k-points may change the gradient by up to a quarter, or by 0.04 × 10²¹ V/m² where it is small.", "The remaining notes are on the crystal's structure and ground state.", "The crystal lies 19 meV per atom above another structure of this formula, one from Alexandria in space group Fd-3m."]}, "run_times": {"this_property": ["r²SCAN single point with electric field gradients (9 atoms, 2,600 k-points): 13 s on 16 vCPUs (Intel Xeon).", "r²SCAN single point with electric field gradients (9 atoms, 1,280 k-points): 55 s on 4 vCPUs (Intel Xeon).", "Together these used 7.1 vCPU-minutes."]}}